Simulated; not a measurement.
{"formula": "YRh2Ir", "space_group": "R-3m", "property": "plasma frequency and Fermi velocity", "method": {"name": "r²SCAN", "program": "The DFT code and BoltzTraP2 26.3.1", "known_error": "In our tests on 28 metals, its plasma frequencies missed the measured ones by 13% in the median and were mostly too high, most of all in the magnets Fe and FeSn, at 1.7 and 2.6 times the measured."}, "notes": ["BoltzTraP2 interpolated the bands from 728 irreducible k-points. The sums over the Fermi surface are at 300 K, without spin–orbit coupling. The plasma frequency is Drude's, unscreened. All electrons are taken to have one mean free path λ, which isn't calculated. Correlations that make electrons heavier are left out."], "values": {"plasma_frequency_eV": 3.41, "rms_fermi_velocity_1e5_m_per_s": 3.02, "resistivity_times_mean_free_path_1e-16_ohm_m2": 13.8, "lowest_plasma_frequency_eV": 3.24, "highest_plasma_frequency_eV": 3.49, "resistivity_times_mean_free_path_along_best_axis_1e-16_ohm_m2": 13.6, "resistivity_times_mean_free_path_along_worst_axis_1e-16_ohm_m2": 14.3}, "structure": {"cell": {"a": 5.236, "c": 26.167}, "sites": [["Y", "3a", 0, 0, 0], ["Y", "6c", 0, 0, 0.1387], ["Rh", "18h", 0.1655, 0.8345, 0.4152], ["Ir", "3b", 0, 0, 0.5], ["Ir", "6c", 0, 0, 0.3325]], "relaxed_in": "r²SCAN", "starting_structure": "a calculated one from the Alexandria database"}, "ground_state": {"method": "r²SCAN", "program": "dft", "energy_above_hull_meV_per_atom": 54, "magnetic_order": "none"}, "notes_on_the_results": {"notes": ["The plasma frequency is 3.49 eV in the ab plane and 3.24 along c, with a root mean square of 3.41. On their own k-mesh, these sums have 0.84 states per eV and atom at the Fermi level.", "The resistivity times λ is 13.6 × 10⁻¹⁶ Ω m² in the ab plane and 14.3 along c, with a harmonic mean of 13.8."]}, "run_times": {"this_property": ["r²SCAN single point with band energies (12 atoms, 256 k-points, bands at 48 k-points): 13 s on 4 vCPUs (AMD EPYC).", "r²SCAN single point with band energies, 6 runs (12 atoms, 256 k-points): from 14 s (bands at 320 k-points) to 51 s (bands at 728 k-points) on 16 vCPUs, summing to 2.2 min.", "BoltzTraP2, band interpolation and Boltzmann transport, 4 runs (12 atoms, 8 bands): from 3 s (48 irreducible k-points) to 9 s (728 irreducible k-points) on 4 vCPUs (Intel Xeon), summing to 20 s.", "Together these used 38 vCPU-minutes."]}}